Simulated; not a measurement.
{"formula": "KNaYCl5", "space_group": "C2/c", "property": "spin–orbit splittings at the band edges", "method": {"name": "r²SCAN with spin–orbit coupling", "program": "dft", "known_error": "In our tests on 11 semiconductors with no atom heavier than tellurium, r²SCAN's split-off energies were typically 5% under the measured ones (in Carrier and Wei, arXiv:cond-mat/0403409), while its gaps are usually too narrow, and its spin splittings have had only one test against measurement (Sakano et al., arXiv:1205.3005)."}, "notes": ["The bands, and so the gap, were made self-consistent with spin–orbit coupling, with no atom moved.", "The crystal has an inversion, which with time reversal keeps every level twofold, so no band's spins are split.", "The remaining notes are on the crystal's structure and ground state.", "The gap of a halide in r²SCAN+rVV10 is typically 25 to 35% too narrow, by our tests."], "values": {"r²SCAN_gap_without_the_coupling_eV": 5.33, "r²SCAN_gap_with_the_coupling_eV": 5.32, "valence_top_at": "Γ", "conduction_bottom_at": "Γ", "valence_spin_splitting_meV": 0, "valence_spin_splitting_coefficient_α_eV_Å": 0, "conduction_spin_splitting_meV": 0, "conduction_spin_splitting_coefficient_α_eV_Å": 0}, "structure": {"cell": {"a": 8.28, "b": 12.473, "c": 9.584, "beta": 106.32}, "sites": [["K", "4e", 0, 0.3614, 0.25], ["Na", "4e", 0, 0.6762, 0.25], ["Y", "4a", 0, 0, 0], ["Cl", "4e", 0, 0.0945, 0.25], ["Cl", "8f", 0.1274, 0.1823, 0.6121], ["Cl", "8f", 0.1882, 0.4368, 0.9705]], "relaxed_in": "r²SCAN+rVV10", "starting_structure": "a calculated one from the Alexandria database"}, "ground_state": {"method": "r²SCAN+rVV10", "program": "dft", "energy_above_hull_meV_per_atom": 66, "magnetic_order": "none"}, "notes_on_the_results": {"notes": ["Without the coupling, neither edge is a threefold level that lies clear of the other bands, so no split-off energy is given."]}, "run_times": {"this_property": ["r²SCAN single point (16 atoms, 3×3×3 k-mesh): 13 s on 4 vCPUs (Intel Xeon).", "r²SCAN single point (16 atoms, 96 k-points): 9 s on 16 vCPUs (Intel Xeon).", "r²SCAN single point with band energies (16 atoms, 3×3×3 k-mesh, bands at 55 k-points): 9 s on 16 vCPUs (Intel Xeon).", "r²SCAN single point with band energies (16 atoms, 3×3×3 k-mesh, bands at 5 k-points): 15 s on 4 vCPUs (Intel Xeon).", "r²SCAN+SOC single point with band energies (16 atoms, 3×3×3 k-mesh, with a search for the band edges over many further k-points): 24 s on 16 vCPUs (Intel Xeon).", "Together these used 13 vCPU-minutes."]}}